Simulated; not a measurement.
{"formula": "BaF2", "space_group": "Fm-3m", "property": "point defect", "of": {"defect": "Sr on Ba's site"}, "method": {"name": "HSE06 supercell at one k-point, with the atoms held where r²SCAN left them after a search in PBEsol, and corrected for its size", "program": "VASP 6.6.1, with our DFT code for the band gap and the permittivities, and pydefect 0.10.1 for the correction", "known_error": "This sort of defect wasn't checked systematically, but donors' levels deeper than 0.1 eV were 0.3 eV from measured ones on average, and anion vacancies' 0.5 eV; it binds localised holes less deeply than our study in r²SCAN, by up to 2 eV in the widest gaps."}, "notes": ["An electron that might trap itself beside it wasn't sought. Only the nearest neighbours are listed, so longer bonds may be left out.", "The remaining notes are on the crystal's structure and ground state.", "The gap of a halide in r²SCAN is typically 25 to 35% too narrow, by our tests."], "caution": "Some of these results are doubtful; see the notes after them.", "values": {"host_band_gap_eV": 8.77, "stable_charges": [1, 0, -1], "transition_levels": [{"charges": "+1/0", "above_valence_band_eV": 0.67, "below_conduction_band_eV": 8.09}, {"charges": "0/-1", "above_valence_band_eV": 8.54, "below_conduction_band_eV": 0.23}]}, "structure": {"cell": {"a": 6.194}, "sites": [["Ba", "4a", 0, 0, 0], ["F", "8c", 0.25, 0.25, 0.25]], "relaxed_in": "r²SCAN", "starting_structure": "a measured one from the Crystallography Open Database"}, "ground_state": {"method": "r²SCAN", "program": "our DFT code", "energy_above_hull_meV_per_atom": 0, "magnetic_order": "none"}, "notes_on_the_results": {"notes": ["Charges from +2 to −4 were calculated, in a supercell of 48 atoms whose images lie 10.7 Å apart. There, at one mean-value k-point, away from Γ, VASP relaxed 21 defect structures with PBEsol, and then, with r²SCAN, the best at each charge that the defect held. A relaxation stops, often at its first step in the second functional, once it is predicted to gain under 4 meV more in the first or 8 meV in the second, and that gain is counted. One that runs out of steps may have up to 50 meV left. The size correction (after Kumagai and Oba) uses a static permittivity of 7.7.", "VASP then ran HSE06 on five of the defect's structures and on the perfect cell, with the atoms held. Those are the states that were stable in r²SCAN or might become so, and the hybrid hasn't tested any other charge. The valence-band top is the perfect cell's highest level, moved by r²SCAN's step from its k-point to the true top, and the gap of 8.8 eV is HSE06's by our DFT code.", "As the Fermi level rises through the gap, the defect's charge goes from +1 to 0, then −1. (+1/0) lies 0.67 eV above the valence-band top and 8.09 eV below the conduction-band bottom. (0/−1) lies 8.54 eV above the valence-band top and 0.23 eV below the conduction-band bottom.", "Counting from the valence-band top, the study from r²SCAN's energies, in the same gap, has (+1/0) at 2.02 eV; (0/−1) at 8.43 eV. That study's energy at a charge of +1 isn't plain r²SCAN's, whose self-interaction tends to spread a carrier. The trapped hole's energy is taken from its orbital, as calculated in the same structure without that carrier.", "At a charge of 0, it has 8 F at 2.57 Å, where Ba had 8 F at 2.68 Å. At a charge of −1, with one unpaired electron and 71% of the atoms' spin on six Ba, it has 8 F at 2.45 to 2.58 Å, where Ba had 8 F at 2.68 Å. At a charge of +1, with one unpaired electron and 98% of the atoms' spin on two F, it has 8 F at 2.45 to 2.56 Å, where Ba had 8 F at 2.68 Å, and lies 0.3 Å off the site.", "With self-interaction taken out, the study in r²SCAN traps a hole 2.02 eV from the valence-band top, at a charge of +1. Methods can differ by half an eV or more on such a carrier, even on one structure.", "HSE06 often makes so wide a gap too narrow, by a few tenths of an eV or, in the widest, by over 2 eV, so levels may lie further from one edge or both than is given, and one just inside the true gap may be missed."]}, "run_times": {"this_property": ["Our DFT code, r²SCAN single point (3 atoms, 6×6×6 k-mesh): 4 s on 4 vCPUs (AMD EPYC).", "Our DFT code, HSE06 single point with band energies (3 atoms, 5×5×5 k-mesh, bands at 2 k-points): 8 s on 16 vCPUs (AMD EPYC).", "Our DFT code, r²SCAN single point with band energies (3 atoms, 7×7×7 k-mesh, bands at 4 k-points): 4 s on 4 vCPUs (AMD EPYC).", "Our DFT code, r²SCAN DFPT Γ-point phonons, permittivity and Born charges with their ground state (3 atoms, 6×6×6 k-mesh, further k-points of its own for the field's response): 9 s on 4 vCPUs (AMD EPYC).", "pydefect, finite-size charge corrections, 29 runs: 2 to 3 s each on 4 vCPUs, summing to 66 s.", "Its runs, timed or not, include those on the perfect crystal, and the semilocal search for the defect's structures."]}}